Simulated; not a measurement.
{"material": "amorphous Si₀.₈Ge₀.₂O₂ on GaN", "family": "amorphous insulators on GaN and silicon carbide", "design": {"channel": "GaN", "host": "Si", "guest": "Ge", "share": 0.2, "nitrogen": 0}, "what": "one cell of amorphous Si₀.₈Ge₀.₂O₂", "formula": "Ge8O80Si32", "method": "Quenched from the melt with the learned potential PET-MAD, which also gave the vibrations, and relaxed with its cell in r²SCAN (our DFT code). The gap with vibrations is from one snapshot, so its difference from the gap at rest is noisy. A gap is at Γ. It passes over one filled level for every 20 anions, and up to as many empty ones that are spread over fewer than ten atoms. The optical permittivity is from r²SCAN in VASP.", "check_against_measurements": {"summary": "Barriers for holes were compared with 18 photoemission values from three groups, mostly of simple oxides on GaN. A change of insulator within one group's values was 0.63 eV off, against 1.03 eV for predicting no change, but among the metal oxides alone it was hardly better than predicting no change. Barriers for electrons failed the same check (1.6 eV off, no better than no change), and oxynitrides, the interface's own dipole and the other properties are unchecked.", "properties": {"barrier for holes": {"bar": "missed, with an error in a change of 0.63 eV, where 0.5 was allowed and predicting no change gives 1.03", "least_change_taken_as_resolved": "0.65 eV"}}, "failed": {"barrier for electrons": "an error in a change of 1.63 eV, against a bar of 0.50 and 1.60 for predicting no change"}}, "known_limit": "Against 12 measured cases on GaN and SiC, ten of this method's conduction edges were within about 0.8 eV, as often high as low. MgO's was about 3 eV too low, and that of an oxide of Al and Ti 1.5 eV too high. So a change in the barrier for electrons between insulators was no better than predicting none.", "caveats": ["By our own rule, a cell is partly crystallised if its cations' strongest Bragg peak is over half a perfect crystal's. Glassy ones have 0.15 to 0.4 of it, and some lie between.", "The hybrid's gaps of these glasses can miss those of real films by about 2 eV either way. Silica's is 9.9 eV against a measured 8.9 (Afanas'ev and Stesmans, 2000), and MgO's barriers on GaN are 2.3 eV for holes and 0.1 for electrons, against a measured 1.2 and 2.8 (Supardan and colleagues, 2019)."], "quench_ps": 13.8, "partly_crystallised": false, "density_g_cm3": 2.479, "optical_permittivity_zz": 2.188, "gap_ev": {"r2scan": 5.35, "hse06": 6.554, "dielectric_dependent_pbe0": 9.557, "dielectric_dependent_pbe0_with_vibrations": 9.017}, "cations": {"Ge": {"anions_around": 3.75, "median_bond_angstrom": 1.741}, "Si": {"anions_around": 4.031, "median_bond_angstrom": 1.615}}, "largest_force_left_ev_angstrom": 0.042, "structure_from_learned_potential": {"lattice_angstrom": [[12.275, 0.0, 0.0], [0.0, 12.275, 0.0], [0.0, 0.0, 12.275]], "sites_fractional": [["O", 0.679, 0.8579, 0.9006], ["Si", 0.1948, 0.7316, 0.5036], ["O", 0.4827, 0.5204, 0.9204], ["O", 0.6596, 0.6399, 0.8933], ["Si", 0.923, 0.9797, 0.9815], ["O", 0.9886, 0.816, 0.2216], ["Si", 0.8628, 0.4595, 0.7215], ["O", 0.9025, 0.8096, 0.395], ["O", 0.7732, 0.5001, 0.2238], ["Ge", 0.9479, 0.3758, 0.9462], ["O", 0.2876, 0.4414, 0.9156], ["O", 0.1692, 0.9928, 0.7158], ["O", 0.4502, 0.5654, 0.521], ["O", 0.6998, 0.0053, 0.4094], ["O", 0.5907, 0.0479, 0.979], ["O", 0.1535, 0.4025, 0.75], ["O", 0.036, 0.9568, 0.411], ["O", 0.1623, 0.8588, 0.29], ["Si", 0.8874, 0.5056, 0.1574], ["Si", 0.0659, 0.36, 0.6611], ["O", 0.9185, 0.8525, 0.0181], ["O", 0.7238, 0.1211, 0.5901], ["O", 0.3379, 0.9207, 0.0628], ["O", 0.3668, 0.6565, 0.7028], ["O", 0.4896, 0.3477, 0.4739], ["Si", 0.7495, 0.664, 0.631], ["Si", 0.3858, 0.474, 0.996], ["O", 0.9006, 0.4636, 0.8461], ["Si", 0.4948, 0.3208, 0.1686], ["Ge", 0.8905, 0.7702, 0.1333], ["O", 0.7489, 0.7876, 0.1499], ["Si", 0.383, 0.7534, 0.7895], ["O", 0.3538, 0.5716, 0.0783], ["Ge", 0.9079, 0.1783, 0.7759], ["Si", 0.6507, 0.5131, 0.1775], ["O", 0.9092, 0.629, 0.1139], ["O", 0.4965, 0.012, 0.1678], ["Si", 0.4541, 0.0245, 0.5289], ["O", 0.8857, 0.1153, 0.4441], ["Si", 0.6282, 0.8924, 0.4148], ["O", 0.2111, 0.0303, 0.9294], ["O", 0.613, 0.234, 0.7368], ["O", 0.3308, 0.9916, 0.566], ["Si", 0.6349, 0.7541, 0.8317], ["O", 0.6855, 0.7488, 0.7115], ["Si", 0.0338, 0.8343, 0.3501], ["O", 0.6547, 0.498, 0.0469], ["Si", 0.2837, 0.0401, 0.0377], ["O", 0.7923, 0.567, 0.7086], ["Si", 0.6529, 0.3593, 0.7317], ["Si", 0.5112, 0.1009, 0.07], ["O", 0.9209, 0.2424, 0.9105], ["O", 0.5308, 0.8085, 0.1088], ["O", 0.5191, 0.0679, 0.6359], ["O", 0.6068, 0.6337, 0.2095], ["Si", 0.1554, 0.2731, 0.4464], ["Si", 0.0904, 0.3811, 0.2174], ["O", 0.9676, 0.4476, 0.6441], ["O", 0.4585, 0.118, 0.435], ["O", 0.4245, 0.3712, 0.069], ["O", 0.1444, 0.5901, 0.8438], ["O", 0.017, 0.2458, 0.7044], ["Si", 0.271, 0.7894, 0.3041], ["O", 0.8429, 0.943, 0.5597], ["O", 0.257, 0.664, 0.2599], ["O", 0.3198, 0.725, 0.9015], ["O", 0.9848, 0.459, 0.2334], ["O", 0.5579, 0.2152, 0.1168], ["O", 0.1497, 0.6735, 0.0571], ["O", 0.5741, 0.4138, 0.2201], ["Si", 0.4371, 0.8943, 0.1486], ["Si", 0.2592, 0.9195, 0.6505], ["Si", 0.684, 0.9897, 0.9056], ["O", 0.125, 0.3514, 0.5458], ["O", 0.6821, 0.6041, 0.5367], ["O", 0.9902, 0.9949, 0.8654], ["O", 0.8598, 0.7281, 0.5928], ["O", 0.5769, 0.4262, 0.6484], ["O", 0.0852, 0.4121, 0.9566], ["O", 0.2993, 0.7699, 0.4318], ["Ge", 0.1816, 0.7026, 0.9214], ["Si", 0.6322, 0.1136, 0.6855], ["O", 0.1892, 0.8203, 0.6009], ["Si", 0.3424, 0.5747, 0.6027], ["Si", 0.8358, 0.8218, 0.5043], ["O", 0.9847, 0.0592, 0.0654], ["O", 0.1864, 0.4598, 0.1715], ["O", 0.0851, 0.7354, 0.4329], ["O", 0.3775, 0.8477, 0.2544], ["O", 0.5151, 0.9192, 0.4774], ["O", 0.2045, 0.0884, 0.1334], ["O", 0.6722, 0.0345, 0.7823], ["O", 0.6516, 0.4202, 0.8486], ["O", 0.7814, 0.3559, 0.697], ["O", 0.2265, 0.6109, 0.5511], ["O", 0.8763, 0.4181, 0.0594], ["O", 0.1254, 0.3314, 0.333], ["Si", 0.4758, 0.4408, 0.5659], ["Ge", 0.07, 0.1347, 0.1485], ["Ge", 0.1256, 0.9555, 0.8451], ["Si", 0.7883, 0.0479, 0.5005], ["O", 0.0942, 0.158, 0.4613], ["O", 0.3882, 0.1207, 0.0211], ["O", 0.1148, 0.8166, 0.8723], ["O", 0.8009, 0.023, 0.9567], ["O", 0.5063, 0.7714, 0.8225], ["O", 0.3409, 0.8683, 0.7409], ["O", 0.2837, 0.2523, 0.4526], ["Si", 0.0069, 0.0822, 0.3985], ["Ge", 0.4143, 0.2489, 0.405], ["O", 0.7038, 0.8077, 0.481], ["O", 0.4181, 0.2752, 0.2661], ["Ge", 0.2301, 0.5921, 0.1439], ["Si", 0.6265, 0.7637, 0.1916], ["Si", 0.1673, 0.4612, 0.8657], ["Si", 0.6142, 0.5208, 0.925], ["O", 0.0695, 0.2779, 0.1338], ["O", 0.008, 0.1171, 0.2722], ["O", 0.3584, 0.4444, 0.6357], ["O", 0.6042, 0.8364, 0.2993]]}, "structure_after_r2scan": {"lattice_angstrom": [[12.193, -0.033, -0.039], [-0.033, 11.964, -0.097], [-0.039, -0.097, 12.672]], "sites_fractional": [["O", 0.6563, 0.8595, 0.9184], ["Si", 0.1984, 0.729, 0.498], ["O", 0.4795, 0.4915, 0.92], ["O", 0.6483, 0.6351, 0.9073], ["Si", 0.9187, 0.9908, 0.9811], ["O", 0.9822, 0.8066, 0.2293], ["Si", 0.8626, 0.4583, 0.7098], ["O", 0.9021, 0.7995, 0.4028], ["O", 0.7791, 0.4945, 0.2114], ["Ge", 0.9351, 0.3812, 0.9251], ["O", 0.2836, 0.4129, 0.9218], ["O", 0.1664, 0.9855, 0.7233], ["O", 0.4587, 0.5615, 0.5323], ["O", 0.7013, 0.9875, 0.4201], ["O", 0.5828, 0.0613, 0.9655], ["O", 0.16, 0.4056, 0.7451], ["O", 0.0273, 0.9592, 0.4034], ["O", 0.1623, 0.8591, 0.2918], ["Si", 0.888, 0.5097, 0.1401], ["Si", 0.0723, 0.3602, 0.6581], ["O", 0.9159, 0.8671, 0.0317], ["O", 0.7171, 0.1164, 0.5903], ["O", 0.3364, 0.918, 0.0762], ["O", 0.3525, 0.642, 0.7059], ["O", 0.4929, 0.3378, 0.475], ["Si", 0.7687, 0.6857, 0.653], ["Si", 0.3801, 0.4595, 0.9978], ["O", 0.8938, 0.4804, 0.832], ["Si", 0.4939, 0.3177, 0.1734], ["Ge", 0.8847, 0.7773, 0.1354], ["O", 0.7452, 0.7997, 0.1647], ["Si", 0.3845, 0.7461, 0.7823], ["O", 0.3501, 0.5754, 0.0576], ["Ge", 0.9075, 0.1718, 0.7594], ["Si", 0.6537, 0.5036, 0.1724], ["O", 0.8962, 0.6368, 0.0964], ["O", 0.5088, 0.0188, 0.16], ["Si", 0.4464, 0.0187, 0.5347], ["O", 0.8757, 0.1198, 0.4349], ["Si", 0.6212, 0.8805, 0.4282], ["O", 0.2139, 0.0205, 0.9335], ["O", 0.6143, 0.2266, 0.7425], ["O", 0.3222, 0.9901, 0.57], ["Si", 0.634, 0.7504, 0.8455], ["O", 0.7239, 0.7541, 0.7518], ["Si", 0.036, 0.8314, 0.348], ["O", 0.6493, 0.4808, 0.0464], ["Si", 0.2793, 0.0365, 0.043], ["O", 0.7828, 0.5568, 0.671], ["Si", 0.6556, 0.3538, 0.7319], ["Si", 0.5103, 0.1064, 0.063], ["O", 0.895, 0.2492, 0.8841], ["O", 0.5243, 0.8061, 0.1334], ["O", 0.513, 0.0654, 0.6373], ["O", 0.6105, 0.6262, 0.2048], ["Si", 0.1516, 0.2845, 0.4389], ["Si", 0.0959, 0.3965, 0.2187], ["O", 0.9717, 0.4487, 0.641], ["O", 0.4519, 0.1071, 0.4395], ["O", 0.4119, 0.3714, 0.0878], ["O", 0.1548, 0.5816, 0.8614], ["O", 0.0204, 0.2452, 0.6992], ["Si", 0.2797, 0.8038, 0.3073], ["O", 0.8555, 0.9529, 0.5615], ["O", 0.2922, 0.6833, 0.2461], ["O", 0.3308, 0.7315, 0.8975], ["O", 0.9898, 0.4764, 0.2145], ["O", 0.5608, 0.2224, 0.1082], ["O", 0.1592, 0.6898, 0.0609], ["O", 0.5766, 0.4098, 0.225], ["Si", 0.4371, 0.9042, 0.1607], ["Si", 0.2545, 0.9145, 0.6536], ["Si", 0.676, 0.9927, 0.9028], ["O", 0.1314, 0.3532, 0.546], ["O", 0.6807, 0.6953, 0.548], ["O", 0.9894, 0.9916, 0.8708], ["O", 0.8796, 0.7424, 0.6097], ["O", 0.5786, 0.4182, 0.649], ["O", 0.0764, 0.3925, 0.9392], ["O", 0.3014, 0.7754, 0.4306], ["Ge", 0.1938, 0.7027, 0.9275], ["Si", 0.6291, 0.1054, 0.687], ["O", 0.186, 0.8139, 0.5981], ["Si", 0.3419, 0.5655, 0.6008], ["Si", 0.8593, 0.8275, 0.5151], ["O", 0.9742, 0.0873, 0.0543], ["O", 0.1971, 0.4745, 0.1802], ["O", 0.0879, 0.7317, 0.4281], ["O", 0.3807, 0.8848, 0.2735], ["O", 0.5116, 0.9069, 0.4917], ["O", 0.1954, 0.0826, 0.1332], ["O", 0.6674, 0.0197, 0.7772], ["O", 0.6597, 0.42, 0.8438], ["O", 0.7833, 0.3485, 0.6927], ["O", 0.2332, 0.6047, 0.5381], ["O", 0.8773, 0.4212, 0.0433], ["O", 0.1157, 0.3572, 0.3384], ["Si", 0.477, 0.4302, 0.5678], ["Ge", 0.0651, 0.1416, 0.1474], ["Ge", 0.1244, 0.9494, 0.8496], ["Si", 0.7879, 0.0509, 0.5018], ["O", 0.0848, 0.1684, 0.4444], ["O", 0.3824, 0.1218, 0.0268], ["O", 0.1161, 0.8066, 0.8696], ["O", 0.7953, 0.0262, 0.9486], ["O", 0.5151, 0.7545, 0.7925], ["O", 0.3448, 0.8626, 0.7327], ["O", 0.2794, 0.2558, 0.4331], ["Si", 0.9974, 0.0874, 0.386], ["Ge", 0.4143, 0.2411, 0.4027], ["O", 0.7106, 0.8063, 0.5092], ["O", 0.4281, 0.2589, 0.2684], ["Ge", 0.2421, 0.6059, 0.1416], ["Si", 0.6257, 0.7594, 0.2037], ["Si", 0.1695, 0.4477, 0.866], ["Si", 0.6101, 0.5078, 0.9287], ["O", 0.0817, 0.2864, 0.1423], ["O", 0.9946, 0.1142, 0.2619], ["O", 0.3556, 0.4307, 0.6262], ["O", 0.6075, 0.8085, 0.3238]]}, "run_times": ["r²SCAN and HSE06 on the channel's crystal in our DFT code (4 atoms): 11 s on 16 vCPUs (Intel Xeon).", "melt, quench and vibrations of the glass with PET-MAD, 6 runs (120 atoms): 2,476 to 2,564 s each on 4 vCPUs (AMD EPYC).", "r²SCAN relaxation of the glass in our DFT code, 5 runs (120 atoms): 98 to 581 s each on 16 vCPUs (AMD EPYC, Intel Xeon).", "levels of the glass in our DFT code, once with HSE06 and twice with dielectric-dependent PBE0, 5 runs (120 atoms): 268 to 457 s each on 16 vCPUs (AMD EPYC, Intel Xeon).", "r²SCAN relaxation of the glass in our DFT code, with no result: 325 s on 16 vCPUs (AMD EPYC).", "melt and quench of the insulator on the channel with PET-MAD, 10 runs (297 atoms): 1,249 to 1,980 s each on 16 vCPUs (AMD EPYC).", "r²SCAN relaxation of the stack in our DFT code, 10 runs (387 atoms): 276 to 650 s each on 16 vCPUs (AMD EPYC, Intel Xeon)."]}